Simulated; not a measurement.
{"material": "amorphous Si₇₈Zr₂₂ oxynitride with 18% N", "family": "silicate glasses and oxynitrides", "design": {"base": "Si", "second": "Zr", "second_percent": 22, "third": null, "third_percent": 0, "fourth": null, "fourth_percent": 0, "nitrogen": 18}, "nominal_atomic_percent": {"N": 11.65, "O": 53.07, "Si": 27.51, "Zr": 7.76}, "method": "One cell of this glass, which learned potentials quenched from the melt and DFT then relaxed. One cell's values scatter about the glass's. Springs kept the hot anions from pairing. So fast a quench leaves more disorder than a real glass has, and the composition may really crystallise or unmix. VASP then calculated the cells in r²SCAN+rVV10 at one k-point, without spin. A cell counts as relaxed if no force is over 0.15 eV/Å. A learned potential proposes how the ions follow a strain or a field, and directions in which it slides are pinned. That can leave one cell's modulus a fifth too high. The moduli are Voigt's averages, an upper bound. Neighbours are counted within 1.32 times the cation's usual distance to its three nearest anions, and their means are over the cations. The mean bond length averages each kind of bond's median. The formation energy is from the elements' crystals and molecules, whose runs had their own cutoff and k-meshes, with no correction. The electrons' responses are plain r²SCAN's. The spectrum is of independent electrons on a finer mesh, with the empty bands raised by HSE06's shift. Tauc's line is fitted where α is 30,000 to 200,000 per cm, and no gap is given where it ends well below the cells' lowest transitions. The index is at 633 nm, from ε∞ in a finite field, with that spectrum's dispersion.", "check_against_measurements": {"summary": "Against measurements on dense films and bulk glasses of oxides and oxynitrides, this method's mean error, and its root-mean-square error in a change, were: density 1% low and 5% (45 cases); Young's modulus 18% low and 21% (29 cases); index 1% high and 3% (34 cases); dielectric constant κ 3% low and 37% (76 cases); Tauc gap 13% low and 23% (31 cases, and 1 with no value). Over amorphous materials of all sorts, they were 1% high and 2% for 50 bond lengths, and 1% high and 13% for 53 coordination numbers. No formation energy or thermal conductivity was compared.", "properties": {"density": {"bar": "met", "least_change_taken_as_resolved": "12%"}, "Young's modulus": {"bar": "missed, with an error in a change of 21% (23% among films), against a bar of 11% and 64% for predicting no change", "least_change_taken_as_resolved": "26%"}, "refractive index": {"bar": "missed, with an error in a change of 4.1% among films, against a bar of 3.5% and 19% for predicting no change", "least_change_taken_as_resolved": "7%"}, "dielectric constant κ": {"bar": "missed, with an error in a change of 37% (45% among films), against a bar of 15% and 90% for predicting no change", "least_change_taken_as_resolved": "57%"}, "Tauc gap": {"bar": "missed, with an error in a change of 23%, against a bar of 9% and 39% for predicting no change", "least_change_taken_as_resolved": "26%"}, "mean bond length": {"bar": "missed, with an error in a change of 2.7% among films, against a bar of 2% and 22% for predicting no change", "least_change_taken_as_resolved": "4%"}, "mean coordination number": {"bar": "missed, with an error in a change of 13% (15% among films), against a bar of 10% and 69% for predicting no change", "least_change_taken_as_resolved": "17%"}}}, "atoms_in_the_cell": {"N": 12, "O": 54, "Si": 28, "Zr": 8}, "density_g_per_cm3": 3.003, "youngs_modulus_gpa": 87.704, "mean_coordination": 4.278, "mean_bond_length_angstrom": 1.762, "formation_energy_ev_per_atom": -2.673, "static_dielectric_constant": 7.029, "refractive_index": 1.728, "tauc_gap_ev": 4.328, "bulk_modulus_gpa": 68.059, "shear_modulus_gpa": 34.12, "electronic_dielectric_constant": 2.909, "hse06_gap_between_levels_at_gamma_ev": 3.473, "failures": [], "structure_from_the_learned_potential": {"cubic_cell_side_angstrom": 11.218, "positions_angstrom": {"N": [[9.828, 9.159, 8.51], [7.602, 6.107, 5.61], [6.549, 3.237, 4.798], [1.228, 2.686, 8.345], [11.107, 4.259, 6.599], [6.095, 5.958, 0.462], [4.905, 5.283, 5.563], [1.874, 7.278, 0.608], [0.862, 8.471, 6.781], [10.216, 7.192, 2.053], [9.918, 4.352, 9.008], [9.489, 10.422, 5.895]], "O": [[3.444, 2.076, 9.934], [6.5, 3.78, 2.154], [4.861, 8.039, 1.781], [7.143, 10.687, 7.246], [4.851, 10.808, 6.118], [5.246, 6.997, 7.697], [7.769, 8.687, 4.404], [10.29, 0.925, 1.548], [4.259, 10.455, 3.46], [2.345, 4.522, 5.495], [6.671, 6.651, 3.128], [10.476, 10.967, 10.447], [7.631, 0.151, 1.237], [3.299, 6.873, 9.599], [4.195, 3.589, 3.587], [5.801, 8.521, 10.263], [0.954, 11.095, 3.71], [7.64, 6.255, 8.886], [0.563, 0.842, 6.315], [5.476, 7.855, 5.183], [7.894, 10.36, 10.018], [5.468, 1.458, 2.913], [0.007, 6.456, 4.493], [4.212, 4.548, 8.928], [8.773, 10.99, 3.47], [10.593, 4.652, 0.33], [10.352, 8.939, 4.125], [0.811, 7.82, 9.517], [5.837, 1.725, 7.181], [9.75, 2.275, 10.667], [7.197, 3.988, 7.0], [2.883, 1.107, 2.252], [2.641, 9.727, 5.415], [7.992, 4.106, 11.126], [2.243, 0.185, 8.822], [1.395, 8.233, 3.254], [2.782, 4.466, 10.803], [7.448, 8.289, 1.278], [3.353, 9.178, 7.859], [1.066, 1.525, 10.883], [5.432, 3.413, 11.045], [3.214, 5.961, 3.442], [1.147, 2.516, 3.98], [3.006, 1.05, 4.87], [9.278, 0.554, 8.317], [9.602, 9.666, 1.407], [1.422, 5.314, 8.56], [4.9, 10.958, 8.806], [2.988, 9.409, 10.328], [8.279, 1.6, 6.178], [3.082, 7.176, 6.19], [9.472, 7.543, 10.912], [10.485, 6.719, 7.512], [4.857, 11.04, 0.883]], "Si": [[10.738, 1.134, 11.205], [8.954, 9.754, 4.483], [4.051, 3.508, 10.265], [1.902, 1.169, 3.559], [2.251, 7.958, 10.337], [5.686, 0.108, 7.4], [9.063, 11.122, 1.888], [6.219, 7.157, 1.645], [5.703, 2.991, 3.328], [3.773, 10.837, 4.957], [4.381, 0.421, 2.278], [9.517, 3.856, 10.607], [11.024, 8.185, 8.146], [3.633, 4.796, 4.498], [8.605, 0.171, 6.919], [6.546, 4.786, 5.601], [6.941, 7.322, 4.606], [4.735, 6.845, 6.222], [2.818, 5.326, 9.398], [6.554, 4.334, 0.625], [1.906, 1.653, 9.485], [0.214, 4.024, 8.296], [9.126, 8.169, 1.144], [9.381, 10.479, 9.343], [3.399, 10.303, 9.017], [2.5, 8.65, 6.636], [11.097, 7.666, 3.408], [6.965, 2.488, 6.285]], "Zr": [[1.139, 2.701, 6.008], [8.786, 5.528, 7.587], [2.973, 7.522, 2.298], [11.089, 6.535, 0.25], [6.514, 10.11, 0.122], [5.84, 6.772, 9.592], [0.859, 6.034, 6.155], [0.337, 10.349, 5.483]]}}, "structure_relaxed_by_dft": {"cubic_cell_side_angstrom": 11.211, "positions_angstrom": {"N": [[9.798, 9.139, 8.503], [7.589, 6.117, 5.606], [6.549, 3.233, 4.795], [1.224, 2.682, 8.333], [11.094, 4.265, 6.608], [6.088, 5.951, 0.458], [4.903, 5.28, 5.558], [1.871, 7.257, 0.618], [0.859, 8.469, 6.79], [10.224, 7.192, 2.054], [9.925, 4.381, 9.04], [9.482, 10.403, 5.9]], "O": [[3.447, 2.073, 9.903], [6.49, 3.779, 2.156], [4.873, 8.065, 1.756], [7.14, 10.676, 7.249], [4.845, 10.806, 6.109], [5.241, 6.999, 7.687], [7.756, 8.694, 4.376], [10.29, 0.928, 1.543], [4.242, 10.441, 3.446], [2.343, 4.518, 5.485], [6.657, 6.649, 3.121], [10.481, 10.94, 10.443], [7.617, 0.161, 1.246], [3.3, 6.882, 9.598], [4.187, 3.579, 3.587], [5.798, 8.513, 10.255], [0.938, 11.087, 3.693], [7.638, 6.243, 8.881], [0.544, 0.847, 6.301], [5.46, 7.86, 5.168], [7.892, 10.355, 10.023], [5.461, 1.447, 2.917], [0.02, 6.457, 4.504], [4.224, 4.556, 8.92], [8.781, 10.995, 3.474], [10.587, 4.613, 0.379], [10.343, 8.932, 4.131], [0.813, 7.814, 9.516], [5.83, 1.727, 7.177], [9.751, 2.259, 10.641], [7.206, 3.986, 6.994], [2.874, 1.112, 2.244], [2.638, 9.716, 5.41], [7.985, 4.088, 11.123], [2.238, 0.178, 8.804], [1.403, 8.239, 3.263], [2.781, 4.459, 10.79], [7.451, 8.282, 1.27], [3.347, 9.164, 7.864], [1.073, 1.522, 10.87], [5.431, 3.404, 11.034], [3.224, 5.978, 3.443], [1.131, 2.526, 3.962], [2.99, 1.049, 4.862], [9.279, 0.55, 8.321], [9.594, 9.664, 1.409], [1.439, 5.315, 8.536], [4.897, 10.948, 8.799], [2.983, 9.408, 10.337], [8.281, 1.597, 6.18], [3.071, 7.167, 6.187], [9.467, 7.513, 10.909], [10.486, 6.713, 7.519], [4.836, 11.044, 0.865]], "Si": [[10.739, 1.123, 11.192], [8.945, 9.753, 4.481], [4.053, 3.5, 10.25], [1.883, 1.173, 3.545], [2.246, 7.955, 10.348], [5.683, 0.108, 7.394], [9.058, 11.124, 1.89], [6.219, 7.156, 1.634], [5.698, 2.984, 3.328], [3.764, 10.829, 4.948], [4.369, 0.423, 2.269], [9.514, 3.843, 10.619], [11.011, 8.183, 8.152], [3.634, 4.797, 4.49], [8.605, 0.165, 6.922], [6.551, 4.785, 5.596], [6.932, 7.327, 4.592], [4.73, 6.843, 6.21], [2.825, 5.334, 9.391], [6.549, 4.327, 0.626], [1.903, 1.649, 9.466], [0.211, 4.022, 8.3], [9.133, 8.162, 1.146], [9.376, 10.461, 9.344], [3.397, 10.294, 9.021], [2.494, 8.645, 6.637], [11.097, 7.666, 3.413], [6.966, 2.485, 6.279]], "Zr": [[1.122, 2.709, 5.986], [8.796, 5.527, 7.581], [2.99, 7.548, 2.303], [11.081, 6.5, 0.249], [6.507, 10.105, 0.133], [5.838, 6.764, 9.58], [0.886, 6.04, 6.161], [0.332, 10.344, 5.47]]}}, "run_times": ["melt and quench on the learned potential PET-MAD-S 1.6 (with VASP's single points, to correct its pressure), 6 runs (102 to 105 atoms): 5,283 to 7,273 s each on 4 vCPUs (AMD EPYC).", "r²SCAN+rVV10 relaxation in VASP, 6 runs (102 to 105 atoms): 260 to 971 s each on 16 vCPUs (AMD EPYC, Intel Xeon).", "r²SCAN response to a field in VASP, 4 runs (102 atoms): 1,572 to 2,580 s each on 16 vCPUs (AMD EPYC).", "r²SCAN+rVV10 force constants in VASP, 4 runs (102 atoms): 551 to 686 s each on 16 vCPUs (AMD EPYC, Intel Xeon).", "r²SCAN+rVV10 elastic constants in VASP, 6 runs (102 to 105 atoms): 635 to 1,206 s each on 16 vCPUs (AMD EPYC, Intel Xeon).", "HSE06 levels in VASP, 4 runs (102 atoms): 174 to 225 s each on 16 vCPUs (AMD EPYC, Intel Xeon).", "r²SCAN optical spectrum in VASP, 4 runs (102 atoms): 395 to 782 s each on 16 vCPUs (AMD EPYC, Intel Xeon).", "r²SCAN response to a field in VASP (again, by damped steps, as the Born charges had missed their sum rule) (102 atoms): 1,278 s on 16 vCPUs (Intel Xeon)."]}